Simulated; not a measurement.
{"formula": "La2PdPtGe4", "space_group": "Amm2", "property": "optical response and colour of a metal", "method": {"name": "r²SCAN", "program": "dft", "known_error": "In our tests on 21 metals, its reflectance near 633 nm missed the measured one by 4 percentage points in the median, but by 19 to 28 in copper, TiN and AuAl₂, and in an earlier test by 38 in VN."}, "notes": ["The spectrum is that of independent particles, without local fields or spin–orbit coupling. The free electrons' damping isn't calculated, but taken as 0.1 eV. The transitions between bands are smeared by 0.1 eV, and their lifetimes, which would smooth peaks and dips, are left out.", "A reflectance is a flat surface's at normal incidence, and the colour is that of its mirror reflection in daylight. They and ε are means over polarisations. The film is free-standing and has that mean ε, and the sunlight is AM1.5G. The sphere is far smaller than the wavelength, and a value for a range is a mean over photon energy.", "r²SCAN misplaces the f levels of La, so the transitions from or to them are unreliable.", "The lowest plasmon is taken as the first energy at which ε₁ rises through zero with an ε₂ under 2, or under 5 if that zero is sharp. The strongest peak of energy loss can lie far higher. Over 8 eV ε₁ often grazes zero, so the plasmon can be many eV wide, and another zero could have counted. Its energy hasn't been tested against measurement."], "structure": {"cell": {"a": 4.43, "b": 4.41, "c": 17.358}, "sites": [["La", "2a", 0, 0, 0], ["La", "2b", 0.5, 0, 0.2169], ["Pd", "2a", 0, 0, 0.786], ["Pt", "2b", 0.5, 0, 0.4292], ["Ge", "2a", 0, 0, 0.3579], ["Ge", "2a", 0, 0, 0.6437], ["Ge", "2b", 0.5, 0, 0.5711], ["Ge", "2b", 0.5, 0, 0.8566]], "relaxed_in": "r²SCAN", "starting_structure": "a calculated one from the Open Quantum Materials Database"}, "values": {"unscreened_plasma_energy_of_free_electrons_eV": 4.17, "least_unscreened_plasma_energy_over_polarisations_eV": 2.84, "polarisation_of_plasmon_and_onset": "along b", "lowest_plasmon_eV": 13.21, "interband_onset_eV": null, "reflectance_percent": {"450 nm": 45, "550 nm": 48, "633 nm": 50, "650 nm": 50}, "permittivity_at_633_nm": {"ε1": 0.67, "ε2": 15}, "interband_ε2": {"0.5 eV": 50, "0.75 eV": 45, "1 eV": 30, "1.25 eV": 18, "1.5 eV": 16, "2 eV": 15, "3 eV": 12, "5 eV": 8.4}, "colour_CIELAB": {"L*": 75, "a*": -1, "b*": 3, "C*": 3}, "sunlight_absorbed_by_an_opaque_piece_percent": 44, "daylight_through_a_10_nm_film_percent": 29, "width_of_hyperbolic_range_eV": 0.0, "absorption_of_a_small_sphere_in_water_um2_per_um3": {"400 to 700 nm": 17, "700 to 1350 nm": 6.6}, "mean_interband_ε2_from_800_to_2500_nm": 31}, "ground_state": {"method": "r²SCAN", "program": "dft", "energy_above_hull_meV_per_atom": 1, "magnetic_order": "none"}, "notes_on_the_results": {"notes": ["The free electrons' plasma energy is 4.17 eV (4.6 along a, 4.8 along b and 2.8 along c). The plasmon is given for light polarised along b, where the crystal conducts best. That polarisation's ε₁ first rises through zero at 1.79 eV, but with an ε₂ of 13 that is too damped to count as a plasmon. The lowest zero that is sharp, or has little loss, is the plasmon at 13.21 eV.", "For light polarised along b, the ε₂ of the transitions between bands is already over 1 at 0.3 eV, the lowest energy that is looked at, so no onset is given. A clear window, in which it stays under 1 just above the plasmon, is looked for only where the plasmon lies under 5 eV.", "At 633 nm, by axis, ε is −4.9 + 14i along a, 0.98 + 12i along b and 5.9 + 19i along c. Depending on the polarisation, it reflects 56% along a, 44% along b and 49% along c, a contrast of 12 points.", "The absorption of a small sphere of it in water has no strong, clear peak between 0.5 and 5 eV, but rises to 54 μm² per μm³ by 5 eV. The sphere's plasmon needs ε₁ near −3.5 and a small ε₂.", "From 0.69 eV to 6.06 eV, ε₁ is negative for one polarisation and positive for another. But to count as hyperbolic it has to be larger in size than ε₂ in both, and no such range is 0.05 eV wide. Within that stretch it comes nearest at 1.48 eV, where ε is −15 + 19i along a, −3.5 + 13i along b and 11 + 18i along c."]}, "run_times": {"this_property": ["r²SCAN single point with independent-particle optics (8 atoms, 384 k-points, 192-point k-mesh for the optics, 141 bands, k·p interpolation between the k-points): 2.1 min on 4 vCPUs (AMD EPYC)."]}}